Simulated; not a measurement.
{"formula": "CaRuO4", "space_group": "I4_1/amd", "property": "lattice thermal conductivity", "of": {"temperature_K": 600}, "method": {"name": "the phonons' Boltzmann equation with three-phonon, four-phonon and isotope scattering but none by spins, and wave-like tunnelling between branches, on forces from r²SCAN", "program": "The DFT code, phono3py 4.13 and FourPhonon 1.3, with our own scripts for the force constants", "known_error": "In our tests near 300 K, some in PBEsol, crystals that were too anharmonic for this method or had imaginary modes came out at 0.3 to 4 times the measured value."}, "notes": ["The crystal is taken as perfectly ordered, and any mixing of its elements on one kind of site, as in a solid solution, would usually lower the conductivity, and greatly if their masses differ widely.", "The forces are those of the antiferromagnetic state that was calculated, at 0 K. Heat that the spins carry is left out, and so is their scattering of phonons. That scattering would lower the lattice's part, above all where the spins are disordered. In our test at 300 K, MnF₂, MnO and MnTe, and NiO and Fe₂O₃ with a U, came out at 0.7 to 1.4 times their measured conductivities, but Cr₂O₃ at 3.4 times.", "Wavevectors q are in the reciprocal axes of the conventional cell.", "The remaining notes are on the crystal's structure and ground state.", "r²SCAN can choose the wrong magnetic order, or give one to a crystal that really has none."], "caution": "Some of these results are doubtful; see the notes after them.", "structure": {"origin_choice": 2, "cell": {"a": 7.367, "c": 6.514}, "sites": [["Ca", "4a", 0, 0.75, 0.125], ["Ru", "4b", 0, 0.25, 0.375], ["O", "16h", 0, 0.0651, 0.2021]], "relaxed_in": "r²SCAN", "starting_structure": "a calculated one from the Alexandria database"}, "values": {"conductivity_W_per_m_K": null}, "ground_state": {"method": "r²SCAN", "program": "dft", "energy_above_hull_meV_per_atom": 57, "magnetic_order": "antiferromagnetic"}, "notes_on_the_results": {"notes": ["The conductivity isn't settled, since at 600 K the calculated widths of its phonons are on average 13.3% of their frequencies, and we trust this perturbation theory only up to 8%. Without four-phonon scattering, whose calculated rates are unsure once they are so high, the mean width would be 7.1%. The fitted force constants give no imaginary phonon.", "The solution itself came to 1.52 W/(m K), as a mean over directions. That and the figures below may be far off, and count as no values. In our tests, crystals that were too anharmonic mostly came out at 0.4 to 0.9 times their measured conductivities, but CuI at 4 times. The force constants were fitted to the forces in 76 randomly displaced supercells, with Born charges found by perturbation theory with PBEsol+U, on the crystal as relaxed in that, with a U of 3.5 eV on Ru.", "By direction, the solution came to 1.35 W/(m K) in the plane of a and b, and 1.85 along c.", "The heat capacity is 2.60 MJ/(m³ K). In displacements as large as classical thermal motion's, the cubic forces are 25% of the harmonic ones. The strongest bonds set that figure, which says little of a loosely held atom. Over all the modes, most of which carry little heat, the phonons' widths are on average 13.3% of their frequencies, and would be 7.1% without four-phonon scattering. Four-phonon collisions make 29% of the scattering of those that carry the heat.", "Half of the heat is carried by phonons below 56 cm⁻¹, and nine tenths below 182, in a spectrum that reaches 887 and whose widest gap runs from 363 to 769. Half is carried by free paths of over 5.0 nm, in modes that hold 1.2% of the heat capacity. Half is carried by phonons that are faster than 2.6 km/s, and half by those that live longer than 1.7 ps. These medians follow whichever modes still carry the heat, so more scattering can raise them.", "By frequency, in steps of 50 cm⁻¹ from zero, the shares of the heat are 42, 32, 12, 7, 3 and 2%, with 3% above 300. By branch, counted from the lowest at each wavevector, the first 6 carry 30, 23, 5, 13, 1 and 3%, and the other 30 together 25%.", "These are the 8 modes with the largest shares of the heat on this mesh of 686 wavevectors, each with its number of equivalent wavevectors, its frequency, speed and lifetime, and their joint share: branch 2 at q = (1/7, 0, 0), ×4, 17 cm⁻¹, 2.6 km/s, 26 ps, 4.2%; branch 4 at q = (1/7, 0, 1/7), ×8, 56 cm⁻¹, 5.7 km/s, 2.9 ps, 4.2%; branch 1 at q = (1/7, 0, 1/7), ×8, 22 cm⁻¹, 2.4 km/s, 13 ps, 3.5%; branch 1 at q = (1/7, 0, 0), ×4, 11 cm⁻¹, 1.6 km/s, 56 ps, 3.4%; branch 4 at q = (1/7, 1/7, 1/7), ×8, 62 cm⁻¹, 5.2 km/s, 2.2 ps, 2.3%; branch 1 at q = (1/7, 1/7, 0), ×4, 24 cm⁻¹, 2.6 km/s, 16 ps, 2.2%; branch 2 at q = (1/7, 0, 1/7), ×8, 33 cm⁻¹, 3.4 km/s, 3.7 ps, 1.9%; branch 4 at q = (0, 0, 1/7), ×2, 48 cm⁻¹, 6.5 km/s, 3.2 ps, 1.9%. The modes nearest Γ also stand for the longer waves that the mesh misses, so their shares, and those of the lowest frequencies, depend on the mesh. The four-phonon rates are sampled at random, so the lifetime and share of a mode that is scattered mostly that way can be far off.", "It would be 49% higher without four-phonon scattering, the same with one isotope of each element, and the same by relaxation times, which treat every collision as resisting the flow. Tunnelling between modes gives 33% of it, or 0.50 W/(m K), which is left out of the shares of the heat above. Our own correction for the longest sound waves, which phono3py's mesh samples poorly, gives 8% of the conductivity. In grains of 100 nm, whose walls scatter every phonon, it is 1.39 W/(m K), or 91% as much. That includes 0.50 W/(m K) of tunnelling, which was calculated again with the walls' scattering added to the modes' widths. Of the heat in those grains, tunnelling aside, half is carried below 62 cm⁻¹ and nine tenths below 191, and the lowest three branches carry 55%. With tunnelling, the conductivity within such a grain is 1.24 W/(m K) along a, 1.24 along b and 1.71 along c. Tunnelling isn't calculated again for the mean values without four-phonon scattering and with one isotope of each element, but is held at 0.50 W/(m K).", "By the fitted force constants, the lowest optical mode at Γ is 46 cm⁻¹, moving the atoms mostly perpendicular to c, with 100% of its kinetic energy on O; and the lowest mode of the waves that double the cell, at the zone-boundary point q = (0, 0, 1), is 44 cm⁻¹, moving the atoms mostly perpendicular to c, with 56% of its kinetic energy on Ru, 26% on O and 18% on Ca. A mode can be low because its atoms are heavy, so these shares needn't show which atom is held most loosely.", "At 600 K its phonons are strongly damped. Heat then also shifts their frequencies, which is left out, and can change the value by a third or more.", "A separate calculation of its harmonic spectrum, by frozen waves, found no imaginary mode at its own wavevectors.", "The remaining notes are on the crystal's structure and ground state.", "Another structure of this formula, one from OQMD in space group Pbcn, lies 53 meV per atom below the crystal.", "Without a U, the gap in r²SCAN of a compound with moments on an open d shell can be several times too narrow.", "The ground state leaves out spin–orbit coupling, which is strong on Ru, and can change or remove the moments, and with them the order and any gap."]}, "run_times": {"this_property": ["Drawing of randomly displaced supercells: 2 s on 4 vCPUs (AMD EPYC).", "r²SCAN single point, 80 runs (spin-polarised): from 11 s (36 atoms, 12 k-points) to 35 s (36 atoms, 36 k-points) on 16 vCPUs (AMD EPYC), summing to 30 min.", "PBEsol+U single point, 5 runs (12 atoms, spin-polarised): from 7 s (3×3×3 k-mesh, light settings) to 21 s (6×6×6 k-mesh) on 4 vCPUs (AMD EPYC), summing to 56 s.", "PBEsol+U search for the lowest filling of the orbitals, 2 runs (12 atoms, 3×3×3 k-mesh, spin-polarised, light settings): 7 s each on 4 vCPUs (AMD EPYC).", "PBEsol+U relaxation (12 atoms, 45 k-points, spin-polarised, 6 steps): 20 s on 4 vCPUs (AMD EPYC).", "PBEsol+U single point with band energies, 3 runs (12 atoms, 6×6×6 k-mesh, spin-polarised): from 23 s (bands at 18 k-points) to 36 s (bands at 60 k-points) on 4 vCPUs (AMD EPYC), summing to 90 s.", "PBEsol+U DFPT permittivity and Born charges with their ground state (12 atoms, 5×5×5 k-mesh, further k-points of its own for the field's response, spin-polarised): 22 s on 16 vCPUs (AMD EPYC).", "phono3py and FourPhonon, phonon Boltzmann transport with three-phonon scattering and randomly sampled four-phonon processes, after a fit of force constants to given forces (12 atoms, 686 three-phonon q-points): 4.1 min on 16 vCPUs (AMD EPYC).", "Together these used 9.3 vCPU-hours."]}}